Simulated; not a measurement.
{"formula": "NaCd2ScCl8", "space_group": "P2/m", "property": "spin–orbit splittings at the band edges", "method": {"name": "r²SCAN with spin–orbit coupling", "program": "dft", "known_error": "In our tests on 11 semiconductors with no atom heavier than tellurium, r²SCAN's split-off energies were typically 5% under the measured ones (in Carrier and Wei, arXiv:cond-mat/0403409), while its gaps are usually too narrow, and its spin splittings have had only one test against measurement (Sakano et al., arXiv:1205.3005)."}, "notes": ["The bands, and so the gap, were made self-consistent with spin–orbit coupling, with no atom moved.", "The crystal has an inversion, which with time reversal keeps every level twofold, so no band's spins are split.", "Coordinates of k are in the reciprocal axes of the conventional cell.", "The remaining notes are on the crystal's structure and ground state.", "The gap of a halide in r²SCAN+rVV10 is typically 25 to 35% too narrow, by our tests."], "structure": {"cell": {"a": 5.911, "b": 7.814, "c": 6.267, "beta": 90.03}, "sites": [["Na", "1a", 0, 0, 0], ["Cd", "2l", 0.5, 0.245, 0.5], ["Sc", "1b", 0, 0.5, 0], ["Cl", "2m", 0.2629, 0, 0.3453], ["Cl", "2n", 0.2535, 0.5, 0.3319], ["Cl", "4o", 0.2366, 0.2727, 0.8419]], "relaxed_in": "r²SCAN+rVV10", "starting_structure": "a calculated one from the Alexandria database"}, "values": {"r²SCAN_gap_without_the_coupling_eV": 3.76, "r²SCAN_gap_with_the_coupling_eV": 3.76, "valence_top_at": "near k = (0, 0.33, 0)", "conduction_bottom_at": "zone-boundary point k = (0.5, 0, −0.5)", "valence_spin_splitting_meV": 0, "valence_spin_splitting_coefficient_α_eV_Å": 0, "conduction_spin_splitting_meV": 0, "conduction_spin_splitting_coefficient_α_eV_Å": 0}, "ground_state": {"method": "r²SCAN+rVV10", "program": "dft", "energy_above_hull_meV_per_atom": 26, "magnetic_order": "none"}, "notes_on_the_results": {"notes": ["Without the coupling, neither edge is a threefold level that lies clear of the other bands, so no split-off energy is given."]}, "run_times": {"this_property": ["r²SCAN single point, 2 runs (12 atoms): 11 s (36 k-points) and 33 s (144 k-points) on 4 vCPUs (Intel Xeon).", "r²SCAN single point with band energies (12 atoms, 36 k-points, bands at 99 k-points): 11 s on 16 vCPUs (Intel Xeon).", "r²SCAN single point with band energies (12 atoms, 36 k-points, bands at 24 k-points): 22 s on 4 vCPUs (Intel Xeon).", "r²SCAN+SOC single point with band energies (12 atoms, 36 k-points, with a search for the band edges over many further k-points): 18 s on 16 vCPUs (Intel Xeon).", "Together these used 12 vCPU-minutes."]}}